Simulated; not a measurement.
{"material": "amorphous SiO₂/largely crystalline HfO₂ with an oxide layer of 50% Dy and 50% Hg", "family": "dipole layers between amorphous silica and largely crystalline hafnia", "design": {"dopant": "Hg", "codopant": "Dy", "share": 50}, "added_cations_1e14_per_cm2": {"Dy": 3.63, "Hg": 3.63}, "method": "Learned potentials made this structure. NEP89 quenched the two films, and PET-MAD relaxed them, and then, with every mass set to 25 u, melted the middle of the stack at 5000 K, held it at 3200 K for 4.5 ps, cooled it to 1400 K in 9 ps and then to 100 K, and relaxed it. r²SCAN in our DFT code at 500 eV (PAW, Γ point, dipole correction) then relaxed it for up to 12 steps, towards 0.12 eV/Å. Atoms tagged 0 stayed where the potentials put them, and those tagged 2 moved as one body. The undoped stacks' and crystalline oxides' values were calculated beforehand in our DFT code, with the same PAW files. A threshold shift is the vacuum step of a blank, which is the same stack with a layer of HfO₂, less this stack's. The learned potential is poor for open 4f shells, so it melted Y in place of Dy, and only the DFT relaxation tells the two apart. There Dy is trivalent, with its 4f electrons held in the core, so their levels are left out of the gap.", "check_against_measurements": "This method missed its check: for six elements, differences between mean shifts were 0.32 V off, where 0.25 was allowed and predicting no change gives 0.44. That supports a large change's direction, and not its size. The other quantities are unchecked. Measured with Dy alone, in other stacks: about −0.25 V from a 1 nm cap, of which an unknown share reached the interface (Van Elshocht et al., Journal of Vacuum Science and Technology B 27, 209, 2009). No measured shift was compared for Hg.", "limits": "There is no silicon channel, gate metal or fixed charge, and the layer was put at the interface by hand. The potentials have no explicit long-range electrostatics. PET-MAD's energies favour large dipoles more than r²SCAN's do, so it probably exaggerates differences between layers. The slab's free faces can set its gap. The melt's height is fixed by an assumed volume for each oxide, which the added thickness mostly repeats.", "note": "This is one small glass. Its step scatters from glass to glass by 0.6 to 1.2 V, depending on the layer, so only the mean of many is a prediction. A state's shares are as our DFT code divides it among the atoms, and another division would give other shares.", "caution": "Some of these results are doubtful; see the notes after them.", "zero_of_the_shifts": "The blank only adds HfO₂ to HfO₂, which should shift nothing, yet its vacuum step lies 0.26 ± 0.05 V from that of the stack with no layer, for an unknown cause. So the zero of these shifts is unsure by about that much, and those from the blank were mostly more negative than the measured ones.", "r2SCAN": {"vacuum_step_hafnia_less_silica_eV": -0.844, "slab_gap_eV": 0.943, "highest_filled_state_shares": {"O": 0.92, "Si": 0.0, "Hf": 0.02, "Hg": 0.03, "Dy": 0.03}, "lowest_empty_state_shares": {"O": 0.48, "Si": 0.01, "Hf": 0.03, "Hg": 0.47, "Dy": 0.01}, "threshold_shift_V": -0.801, "largest_force_left_eV_per_angstrom": 1.199, "dopants": {"Dy": {"effective_coordination_number": 5.36, "oxygen_bond_angstrom": 2.269, "share_of_its_oxygens_on_Si": 0.16, "share_of_its_oxygens_on_Hf": 0.84}, "Hg": {"effective_coordination_number": 2.05, "oxygen_bond_angstrom": 2.053, "share_of_its_oxygens_on_Si": 0.43, "share_of_its_oxygens_on_Hf": 0.57}}, "Si_O_Si_bridges": 45, "oxygens_on_one_Si": 6, "O_O_bonds": 0}, "structure_from_the_learned_potentials": {"cell_angstrom": [10.5, 10.5, 29.0], "elements": "O Si Si O O Si Si O O Si O O Si O O O O O Si O O O O O O O O O Si O O Si O O O Si Si O O O Si O O O Si O O Si O O Si Si Si O Si O O O O Si O O Si Si Si O Si Si O O O O O O Hf O Hf Hf O O O O Hf Hf O Hf O O O O O O Hf Hf O O Hf Hf O O Hf O O Hf Hf O O O O Hf Hf O O Hf O O Hf O O O O O Hf O O Hf O Hf O Hf O O O O Hf O O O Hf O O O O Hf O O Hg O Dy O Hg O O Dy O Hg Dy Dy O O O Hg", "tags": "011101000001011010001111010101010000000011110111101000111001010111011001112211222121221112221211221122122221111211211122121212111222221211221121111111111111111111", "positions_angstrom": [[0.079, 10.281, 7.679], [8.46, 2.06, 10.61], [6.96, 5.782, 10.933], [1.423, 3.5, 9.771], [1.404, 2.57, 7.475], [7.2, 3.384, 9.098], [5.028, 10.358, 7.043], [2.867, 2.865, 5.365], [10.083, 4.404, 7.699], [9.795, 4.608, 6.087], [2.537, 8.238, 8.448], [8.767, 3.389, 9.683], [1.362, 2.436, 5.854], [7.504, 7.131, 10.183], [4.752, 0.507, 11.161], [9.0, 10.304, 5.52], [9.095, 8.577, 11.699], [5.268, 10.115, 8.622], [1.043, 3.939, 8.275], [8.203, 4.44, 5.736], [8.841, 9.06, 9.08], [3.248, 7.122, 11.931], [8.72, 1.976, 12.22], [0.752, 8.957, 10.277], [4.459, 1.349, 6.74], [0.823, 8.411, 13.102], [0.972, 0.906, 5.463], [4.865, 8.472, 10.627], [0.024, 10.211, 6.042], [3.276, 2.434, 11.647], [4.045, 9.175, 6.51], [4.398, 1.482, 12.422], [6.815, 3.069, 7.519], [0.403, 8.743, 5.52], [2.076, 5.134, 7.88], [9.358, 0.05, 8.731], [3.682, 5.298, 8.102], [0.218, 3.483, 5.327], [10.279, 6.094, 5.638], [7.656, 1.917, 5.4], [4.813, 7.601, 12.011], [6.903, 8.73, 17.662], [8.015, 5.248, 12.044], [0.685, 2.748, 12.015], [0.621, 7.326, 6.26], [3.772, 5.527, 9.721], [5.646, 2.203, 13.117], [5.447, 9.92, 10.236], [7.017, 9.796, 10.668], [2.228, 7.192, 6.05], [0.126, 9.117, 11.801], [4.264, 2.882, 6.211], [7.805, 0.562, 6.265], [8.265, 0.832, 7.81], [10.288, 1.651, 12.727], [6.894, 2.054, 10.065], [6.577, 4.751, 9.702], [6.435, 10.212, 6.261], [4.238, 3.925, 7.468], [2.705, 6.017, 10.884], [4.31, 6.599, 7.349], [1.362, 6.53, 10.117], [3.308, 7.849, 7.059], [1.979, 3.307, 11.29], [1.139, 7.814, 9.15], [9.505, 0.939, 10.04], [7.058, 3.302, 5.948], [8.078, 8.602, 10.424], [2.295, 4.79, 11.836], [5.545, 3.432, 5.332], [0.199, 7.421, 7.845], [0.203, 0.182, 12.202], [9.705, 7.182, 19.954], [9.374, 1.469, 18.039], [4.041, 3.711, 22.147], [0.159, 3.714, 23.622], [5.481, 8.966, 19.422], [2.88, 7.189, 17.541], [5.456, 5.466, 21.664], [2.927, 5.461, 21.859], [2.601, 0.21, 23.67], [4.269, 8.957, 17.744], [6.705, 1.96, 23.248], [0.107, 5.256, 19.522], [8.178, 5.462, 21.86], [6.706, 8.96, 23.248], [1.456, 3.641, 19.954], [6.457, 0.2, 15.807], [9.208, 5.395, 18.017], [7.85, 7.21, 23.672], [5.41, 3.714, 23.62], [5.454, 1.964, 21.662], [2.811, 3.78, 18.51], [1.456, 8.959, 23.249], [9.483, 0.203, 20.144], [9.436, 3.653, 20.026], [1.456, 5.46, 23.25], [4.042, 7.211, 22.149], [6.693, 0.178, 19.339], [9.048, 0.166, 15.851], [1.455, 1.96, 23.248], [0.16, 0.214, 23.621], [6.467, 3.881, 15.734], [9.293, 3.711, 22.148], [9.292, 7.213, 22.148], [0.159, 7.216, 23.624], [0.205, 1.965, 21.664], [6.819, 2.028, 17.642], [1.398, 0.377, 19.538], [8.168, 7.195, 18.333], [5.518, 5.546, 19.461], [2.928, 8.96, 21.86], [4.097, 5.342, 17.978], [7.683, 3.932, 17.467], [7.851, 0.21, 23.67], [1.644, 5.593, 18.289], [7.748, 0.194, 17.495], [4.217, 3.784, 20.054], [2.6, 7.208, 23.672], [2.927, 1.963, 21.859], [6.856, 7.253, 19.816], [8.177, 8.962, 21.86], [10.415, 1.663, 16.275], [2.602, 3.71, 23.673], [10.467, 1.834, 14.267], [9.291, 0.212, 22.146], [4.27, 0.145, 19.987], [5.586, 1.966, 19.376], [1.863, 8.48, 18.739], [4.041, 0.212, 22.147], [5.409, 0.215, 23.62], [0.207, 5.466, 21.665], [8.178, 1.962, 21.858], [5.409, 7.214, 23.623], [0.215, 9.154, 19.563], [0.206, 8.964, 21.664], [1.56, 7.542, 16.178], [1.267, 2.501, 17.678], [6.706, 5.46, 23.249], [5.456, 8.964, 21.665], [4.288, 7.227, 19.976], [6.649, 3.798, 19.347], [7.852, 3.71, 23.672], [0.144, 1.961, 19.535], [1.238, 0.03, 16.328], [8.847, 3.076, 16.023], [2.827, 3.563, 14.997], [8.116, 7.632, 15.317], [2.828, 0.154, 17.978], [4.264, 7.158, 15.888], [2.459, 9.625, 13.49], [6.736, 5.809, 17.701], [5.638, 6.213, 11.754], [10.412, 8.812, 15.812], [5.278, 8.304, 13.359], [8.064, 6.418, 13.721], [5.914, 8.603, 15.557], [7.101, 2.035, 14.762], [3.706, 0.662, 13.671], [4.01, 2.097, 18.096], [9.502, 8.827, 17.906], [5.143, 5.38, 15.629]]}, "structure_after_r2SCAN": {"cell_angstrom": [10.5, 10.5, 29.0], "elements": "O Si Si O O Si Si O O Si O O Si O O O O O Si O O O O O O O O O Si O O Si O O O Si Si O O O Si O O O Si O O Si O O Si Si Si O Si O O O O Si O O Si Si Si O Si Si O O O O O O Hf O Hf Hf O O O O Hf Hf O Hf O O O O O O Hf Hf O O Hf Hf O O Hf O O Hf Hf O O O O Hf Hf O O Hf O O Hf O O O O O Hf O O Hf O Hf O Hf O O O O Hf O O O Hf O O O O Hf O O Hg O Dy O Hg O O Dy O Hg Dy Dy O O O Hg", "tags": "011101000001011010001111010101010000000011110111101000111001010111011001112211222121221112221211221122122221111211211122121212111222221211221121111111111111111111", "positions_angstrom": [[0.079, 10.281, 7.679], [8.435, 2.031, 10.649], [6.905, 5.708, 10.89], [1.492, 3.498, 9.729], [1.404, 2.57, 7.475], [7.186, 3.344, 9.101], [5.028, 10.358, 7.043], [2.867, 2.865, 5.365], [10.083, 4.404, 7.699], [9.795, 4.608, 6.087], [2.537, 8.238, 8.448], [8.746, 3.352, 9.701], [1.362, 2.436, 5.854], [7.504, 7.082, 10.24], [4.339, 0.178, 11.036], [9.0, 10.304, 5.52], [8.974, 8.708, 11.688], [5.268, 10.115, 8.622], [1.043, 3.939, 8.275], [8.203, 4.44, 5.736], [8.731, 9.089, 9.074], [3.131, 7.057, 11.845], [8.677, 1.809, 12.275], [0.688, 8.908, 10.251], [4.459, 1.349, 6.74], [0.571, 8.205, 13.009], [0.972, 0.906, 5.463], [4.826, 8.239, 10.42], [0.024, 10.211, 6.042], [2.994, 2.227, 11.675], [4.045, 9.175, 6.51], [4.143, 1.22, 12.243], [6.815, 3.069, 7.519], [0.403, 8.743, 5.52], [2.076, 5.134, 7.88], [9.358, 0.05, 8.731], [3.682, 5.298, 8.102], [0.218, 3.483, 5.327], [10.279, 6.094, 5.638], [7.656, 1.917, 5.4], [4.69, 7.5, 11.863], [6.342, 8.189, 17.342], [7.904, 4.978, 11.931], [0.402, 2.813, 11.776], [0.621, 7.326, 6.26], [3.742, 5.475, 9.73], [5.474, 1.815, 12.833], [5.307, 9.748, 10.175], [6.834, 9.72, 10.728], [2.228, 7.192, 6.05], [0.039, 9.097, 11.752], [4.264, 2.882, 6.211], [7.805, 0.562, 6.265], [8.265, 0.832, 7.81], [10.308, 1.631, 12.667], [6.867, 2.027, 10.093], [6.522, 4.727, 9.629], [6.435, 10.212, 6.261], [4.238, 3.925, 7.468], [2.61, 5.908, 10.845], [4.31, 6.599, 7.349], [1.291, 6.458, 10.077], [3.308, 7.849, 7.059], [1.844, 3.262, 11.271], [1.136, 7.779, 9.138], [9.484, 0.908, 10.065], [7.058, 3.302, 5.948], [7.972, 8.609, 10.414], [2.278, 4.694, 11.852], [5.545, 3.432, 5.332], [0.199, 7.421, 7.845], [0.287, 0.142, 12.225], [9.089, 6.62, 19.304], [8.912, 0.934, 17.463], [3.339, 3.112, 21.543], [-0.543, 3.115, 23.018], [4.885, 8.353, 18.892], [2.302, 6.587, 16.995], [4.754, 4.867, 21.06], [2.225, 4.862, 21.255], [1.899, -0.389, 23.066], [3.737, 8.335, 17.078], [6.003, 1.361, 22.644], [-0.52, 4.683, 18.96], [7.476, 4.862, 21.256], [6.004, 8.361, 22.644], [0.809, 3.081, 19.432], [6.059, -0.461, 15.541], [8.682, 4.827, 17.393], [7.148, 6.61, 23.067], [4.708, 3.115, 23.016], [4.752, 1.365, 21.058], [2.194, 3.248, 18.027], [0.754, 8.36, 22.645], [8.802, -0.402, 19.497], [8.774, 3.067, 19.348], [0.754, 4.861, 22.646], [3.34, 6.612, 21.545], [6.077, -0.349, 18.855], [8.604, -0.207, 15.107], [0.753, 1.361, 22.644], [-0.542, -0.385, 23.017], [6.026, 3.272, 15.244], [8.591, 3.112, 21.544], [8.59, 6.614, 21.544], [-0.543, 6.616, 23.02], [-0.497, 1.366, 21.06], [6.402, 1.456, 17.136], [0.795, -0.205, 19.026], [7.623, 6.612, 17.691], [4.936, 4.992, 18.899], [2.226, 8.361, 21.256], [3.505, 4.733, 17.417], [7.2, 3.356, 17.016], [7.149, -0.389, 23.066], [1.068, 5.025, 17.782], [7.311, -0.414, 17.204], [3.603, 3.091, 19.457], [1.898, 6.609, 23.068], [2.225, 1.364, 21.254], [6.243, 6.599, 19.235], [7.475, 8.363, 21.256], [9.947, 1.147, 15.751], [1.9, 3.111, 23.069], [10.873, 1.937, 14.138], [8.589, -0.387, 21.542], [3.635, -0.426, 19.332], [5.008, 1.423, 18.804], [1.272, 7.977, 18.098], [3.339, -0.387, 21.543], [4.707, -0.384, 23.016], [-0.495, 4.866, 21.061], [7.476, 1.363, 21.254], [4.707, 6.615, 23.019], [-0.386, 8.579, 18.999], [-0.496, 8.365, 21.06], [0.994, 6.939, 15.615], [0.832, 1.922, 17.141], [6.004, 4.861, 22.645], [4.754, 8.365, 21.061], [3.629, 6.657, 19.302], [6.036, 3.232, 18.806], [7.15, 3.111, 23.068], [-0.427, 1.387, 19.012], [0.78, -0.522, 15.737], [8.4, 2.554, 15.488], [3.276, 1.743, 15.178], [7.656, 7.002, 15.36], [2.25, -0.49, 17.512], [3.696, 6.412, 15.289], [2.304, 9.213, 13.626], [6.163, 5.204, 17.117], [5.608, 6.153, 11.775], [9.923, 8.279, 15.242], [4.984, 8.346, 13.176], [7.795, 5.818, 13.747], [5.327, 8.031, 15.35], [6.819, 1.296, 14.472], [3.438, 0.46, 13.579], [3.488, 1.564, 17.327], [8.917, 8.399, 17.307], [4.61, 4.649, 15.104]]}, "notes_on_the_results": {"known_limit": "Where our DFT code holds a lanthanide's 4f shell in the core, it uses pslibrary's PAW files with an added f projector. That projector was set by agreement with VASP, so a repeat in VASP isn't wholly independent. "}, "run_times": ["melt and quench of 2 cells with the learned potential PET-MAD, 64 runs (162 atoms): 2,277 to 5,205 s each on 4 vCPUs (AMD EPYC, Intel Xeon).", "r²SCAN relaxation in our DFT code, 122 runs (162 atoms): 187 to 1,549 s each on 16 vCPUs (AMD EPYC, Intel Xeon).", "HSE06 single point in our DFT code, 3 runs (162 atoms): 560 to 1,473 s each on 16 vCPUs (AMD EPYC, Intel Xeon)."]}